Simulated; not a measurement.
{"formula": "Li9CrN5", "space_group": "P-1", "property": "effective masses", "method": {"name": "r²SCAN without spin–orbit coupling or phonons, as the bare bands' conductivity masses, averaged over each edge's carriers at 300 K", "program": "The DFT code and BoltzTraP2 26.3.1"}, "notes": ["A carrier's mass is the harmonic mean over directions.", "The distance to the next band is the least at one k-point, among the states within 0.1 eV of the edge.", "Values are capped at 50 mₑ. A heavier mass is only rough, and the interpolation's noise can make it far too light.", "Coordinates of k are in the reciprocal axes of the conventional cell.", "The remaining notes are on the crystal's structure and ground state.", "The gap in r²SCAN is typically 20 to 30% too narrow, by our tests."], "caution": "Some of these results are doubtful; see the notes after them.", "structure": {"cell": {"a": 5.831, "b": 6.744, "c": 7.521, "alpha": 77.42, "beta": 74.62, "gamma": 73.63}, "sites": [["Li", "2i", 0.0465, 0.4798, 0.1434], ["Li", "2i", 0.0476, 0.9235, 0.1436], ["Li", "2i", 0.1272, 0.8543, 0.436], ["Li", "2i", 0.1035, 0.371, 0.4318], ["Li", "2i", 0.2561, 0.2606, 0.7051], ["Li", "2i", 0.3282, 0.1618, 0.0334], ["Li", "2i", 0.3552, 0.6394, 0.0716], ["Li", "2i", 0.414, 0.0559, 0.3563], ["Li", "2i", 0.4128, 0.5529, 0.3668], ["Cr", "2i", 0.2544, 0.7516, 0.7523], ["N", "2i", 0.0487, 0.1647, 0.2786], ["N", "2i", 0.0895, 0.6546, 0.3026], ["N", "2i", 0.3003, 0.4947, 0.872], ["N", "2i", 0.3139, 0.9197, 0.8775], ["N", "2i", 0.4561, 0.7589, 0.5351]], "relaxed_in": "r²SCAN", "starting_structure": "a calculated one from the Materials Project"}, "values": {"electron_mass_mₑ": 6.5, "electron_masses_by_direction_mₑ": {"at 2° from the normal to the ac plane": 5.2, "at 13° from the normal to the bc plane": 6.3, "at 2° from c": 8.8}, "electron_density_of_states_mass_mₑ": 9.5, "effective_density_of_conduction_states_at_300_K_per_cm3": 7.3e+20, "conduction_bottom_at": "near k = (0.43, −0.11, 0.23)", "distance_to_the_next_conduction_band_eV": 0.0, "hole_mass_mₑ": 6.9, "hole_masses_by_direction_mₑ": {"at 6° from b": 2.7, "at 6° from c": 19, "normal to the bc plane": "over 50"}, "hole_density_of_states_mass_mₑ": 11, "effective_density_of_valence_states_at_300_K_per_cm3": 9.8e+20, "valence_top_at": "Γ", "distance_to_the_next_valence_band_eV": 0.04}, "ground_state": {"method": "r²SCAN", "program": "dft", "energy_above_hull_meV_per_atom": 4, "magnetic_order": "none"}, "notes_on_the_results": {"notes": ["Holes, whose edge lies at Γ: 2.70 mₑ at 6° from b, 18.6 at 6° from c and 140 normal to the bc plane, with a harmonic mean of 6.95. Their density-of-states mass, with all bands and valleys, is 11.5 mₑ. At the edge's own wavevector, the next band lies 0.16 eV lower. Among the states within 0.1 eV of the edge, that vertical distance falls to about 0.04 eV.", "HSE06 puts the valence top near k = (0.4, 0, 0.07), so the holes' masses may differ from these."], "on_the_method": {"known_error": "We have no test on bands as narrow as its electrons' and holes', whose masses depend strongly on the functional, and whose real carriers often hop as small polarons."}}, "run_times": {"this_property": ["r²SCAN single point with band energies, 6 runs (30 atoms, 36 k-points): from 6 s (bands at 106 k-points) to 21 s (bands at 310 k-points) on 16 vCPUs, summing to 79 s.", "BoltzTraP2, band interpolation and Boltzmann transport (30 atoms, 9 bands, 508 irreducible k-points): 11 s on 4 vCPUs (AMD EPYC).", "Together these used 22 vCPU-minutes."]}}